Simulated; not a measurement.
{"formula": "Fe3Pd4Pt", "space_group": "Pmma", "property": "Bader charges", "method": {"name": "r²SCAN, with Bader's analysis of the density", "program": "our DFT code", "known_error": "In our tests on over 100 crystals, our DFT code's and VASP's mean charges of an element differed by 0.01 e in the median, and by about 0.3 e at most, in perchlorates, where our DFT code's match a calculation with all the electrons."}, "notes": ["Sites are numbered by element in the order of the structure's list, and are given only where an element's atoms differ by 0.05 e or more.", "A Bader charge is not an oxidation state: in a salt it's usually smaller, and in an alloy it also counts how the atoms share the space.", "Our own script averages the atoms' charges, and gives any maximum of the density on a bond between two like atoms of a non-metal or metalloid to those atoms.", "Electrons between the atoms, as in an electride, count as an atom's unless the density has a maximum there.", "The values leave out spin–orbit coupling.", "The remaining notes are on the crystal's structure and ground state.", "r²SCAN puts the magnetic metals Cr, Fe and Co too low in energy beside many of their compounds, so one that has been made can seem unstable, most of all where that element is among its competing phases.", "r²SCAN can give a metal moments that are too large, or that the real one lacks, and can choose the wrong order."], "values": {"mean_charges_e": {"Fe": 0.68, "Pd": -0.36, "Pt": -0.57}, "charges_of_unlike_sites_e": {"Fe1": 0.7, "Fe2": 0.61, "Fe3": 0.72}, "mean_basin_volumes_Å3": {"Fe": 11.0, "Pd": 15.7, "Pt": 17.3}}, "structure": {"cell": {"a": 8.82, "b": 5.447, "c": 4.704}, "sites": [["Fe", "2a", 0, 0, 0], ["Fe", "2e", 0.25, 0, 0.3267], ["Fe", "2f", 0.25, 0.5, 0.3199], ["Pd", "4h", 0, 0.2447, 0.5], ["Pd", "4k", 0.25, 0.2489, 0.8335], ["Pt", "2b", 0, 0.5, 0]], "relaxed_in": "r²SCAN", "starting_structure": "a calculated one from the Alexandria database"}, "ground_state": {"method": "r²SCAN", "program": "our DFT code", "energy_above_hull_meV_per_atom": 58, "magnetic_order": "ferromagnetic"}, "run_times": {"this_property": ["Our DFT code, r²SCAN single point with Bader charges (16 atoms, 392 k-points, spin-polarised): 2.1 min on 16 vCPUs (Intel Xeon)."]}}